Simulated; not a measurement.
{"formula": "Cs2HoTmO4", "space_group": "P-3m1", "property": "band gap", "method": {"name": "HSE06, without phonons or spin–orbit coupling", "program": "our DFT code", "known_error": "In our tests on crystals other than halides to which it gave 4 to 6 eV, HSE06 missed 14 measured band gaps by 0.4 eV on average, nearly always too narrow, and 28 edges of absorption by as much, either way."}, "notes": ["Real 4f levels can lie within the gap, and absorb light below it.", "The remaining notes are on the crystal's structure and ground state.", "Ho and Tm are calculated as trivalent, with their 4f electrons held in the core, so those moments and levels are left out. Their PAW files are pslibrary's, regenerated with an added f projector that was set by agreement with VASP.", "Tm's empty 4f level may really lie below the conduction band, and narrow the gap."], "values": {"band_gap_eV": 4.14, "gap_type": "indirect", "valence_top_at": "Γ", "conduction_bottom_at": "M", "least_direct_gap_eV": 4.44, "least_direct_gap_at": "M"}, "structure": {"cell": {"a": 3.491, "c": 13.617}, "sites": [["Cs", "2d", "1/3", "2/3", 0.2509], ["Ho", "1a", 0, 0, 0], ["Tm", "1b", 0, 0, 0.5], ["O", "2d", "1/3", "2/3", 0.5803], ["O", "2d", "1/3", "2/3", 0.9177]], "relaxed_in": "r²SCAN", "starting_structure": "a calculated one from the Open Quantum Materials Database"}, "ground_state": {"method": "r²SCAN", "program": "our DFT code", "energy_above_hull_meV_per_atom": 1, "band_gap_eV": 3.28, "magnetic_order_without_4f_moments": "none"}, "run_times": {"this_property": ["Our DFT code, HSE06 single point with band energies (8 atoms, 36 k-points, bands at 3 k-points): 50 s on 16 vCPUs (Intel Xeon)."]}}